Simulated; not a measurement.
{"formula": "Sr2LaGaO5", "space_group": "Fmmm", "property": "point defect", "of": {"defect": "F on O's site", "site": ["O", "8e", 0.25, 0.25, 0]}, "method": {"name": "HSE06 supercell at one k-point, with the atoms held where r²SCAN left them after a search in PBEsol, and corrected for its size", "program": "VASP 6.6.1, with our DFT code for the band gap and the permittivities, and pydefect 0.10.1 for the correction"}, "notes": ["Only the nearest neighbours are listed, so longer bonds may be left out.", "The remaining notes are on the crystal's structure and ground state.", "The gap in r²SCAN is typically 20 to 30% too narrow, by our tests."], "caution": "Some of these results are doubtful; see the notes after them.", "structure": {"cell": {"a": 9.583, "b": 9.702, "c": 11.353}, "sites": [["Sr", "8f", 0.25, 0.25, 0.25], ["Sr", "8g", 0.1734, 0, 0], ["La", "8h", 0, 0.3208, 0], ["Ga", "8i", 0, 0, 0.2486], ["O", "8e", 0.25, 0.25, 0], ["O", "16m", 0, 0.1474, 0.1463], ["O", "16n", 0.1429, 0, 0.356]], "relaxed_in": "r²SCAN", "starting_structure": "a calculated one from the Materials Project"}, "values": {"host_band_gap_eV": 4.99, "stable_charges": [1, -1], "transition_levels": [{"charges": "+1/-1", "above_valence_band_eV": 4.12, "below_conduction_band_eV": 0.87}]}, "ground_state": {"method": "r²SCAN", "program": "our DFT code", "energy_above_hull_meV_per_atom": 4, "magnetic_order": "none"}, "notes_on_the_results": {"notes": ["Charges from +1 to −1 were calculated, in a supercell of 72 atoms whose images lie 9.7 Å apart. There, at one mean-value k-point, away from Γ, VASP relaxed 14 defect structures with PBEsol, and then, with r²SCAN, the best at each charge that the defect held. A relaxation stops, often at its first step in the second functional, once it is predicted to gain under 4 meV more in the first or 8 meV in the second, and that gain is counted. One that runs out of steps may have up to 50 meV left. The size correction (after Kumagai and Oba) uses a static permittivity of 36 to 53 by axis. Of three sites it is on the one that is lowest at a charge of +1, by 1.19 and 1.32 eV in PBEsol. Its other charges were started only there, and on another site its levels may differ.", "VASP then ran HSE06 on four of the defect's structures and on the perfect cell, with the atoms held. Those are the states that were stable in r²SCAN or might become so, and the hybrid hasn't tested any other charge. The valence-band top is the perfect cell's highest level, moved by r²SCAN's step from its k-point to the true top, and the gap of 5.0 eV is HSE06's by our DFT code.", "As the Fermi level rises through the gap, the defect's charge goes from +1 to −1. (+1/−1) lies 4.12 eV above the valence-band top and 0.87 eV below the conduction-band bottom. It takes more than one electron at once (negative U), and there the charge 0 lies 0.44 eV higher.", "Counting from the valence-band top, the study from r²SCAN's energies, in the same gap, has (+1/−1) at 4.12 eV.", "At a charge of +1, it has 3 Sr at 2.57 to 2.72 Å, 2 La at 2.61 to 2.69 Å and 7 O at 2.87 to 3.10 Å, where O had 2 La at 2.49 Å, 4 Sr at 2.53 to 2.84 Å and 6 O at 3.09 Å (of which 1 Sr is now 3.15 Å away). At a charge of −1, it has 3 Sr at 2.47 to 2.69 Å, 2 La at 2.49 to 2.99 Å and 4 O at 2.75 to 2.97 Å, where O had 2 La at 2.49 Å, 4 Sr at 2.53 to 2.84 Å and 2 O at 3.09 Å (of which 1 Sr is now 3.62 Å away), and lies 0.7 Å off the site, and one O atom has moved 1.2 Å towards the defect's site.", "Much of the conduction-band bottom lies on La, whose 4f levels r²SCAN misplaces, so the defect's levels are less sure than usual.", "HSE06 often makes so wide a gap too narrow, by a few tenths of an eV or, in the widest, by over 2 eV, so levels may lie further from one edge or both than is given, and one just inside the true gap may be missed."], "on_the_method": {"known_error": "Twenty donors' levels were 0.13 eV from measured ones on average, but the eight deeper than 0.1 eV were 0.3 off and the worst 1.2."}}, "run_times": {"this_property": ["Our DFT code, r²SCAN single point (18 atoms, 32 k-points): 14 s on 4 vCPUs (Intel Xeon).", "Our DFT code, HSE06 single point with band energies (18 atoms, 3×3×3 k-mesh, bands at 2 k-points): 72 s on 16 vCPUs (Intel Xeon).", "Our DFT code, r²SCAN single point with band energies (18 atoms, 75 k-points, bands at 4 k-points): 26 s on 4 vCPUs (Intel Xeon).", "Our DFT code, r²SCAN DFPT Γ-point phonons, permittivity and Born charges with their ground state (18 atoms, 32 k-points, further k-points of its own for the field's response): 35 s on 16 vCPUs (AMD EPYC).", "pydefect, finite-size charge corrections, 19 runs: 2 to 3 s each on 4 vCPUs, summing to 44 s.", "Its runs, timed or not, include those on the perfect crystal, and the semilocal search for the defect's structures."]}}